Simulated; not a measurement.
{"formula": "BaAuGa", "space_group": "P2_13", "property": "phonon-limited electrical resistivity", "method": {"name": "Harmonic phonons and their coupling to the electrons by linear response in r²SCAN, without spin–orbit coupling, and then the Boltzmann equation, whose result our own script scales to the converged plasma energy", "program": "dft", "known_error": "In our tests it gave 0.35 to 1.6 times the measured resistivities of 37 compounds, and typically 0.85 times."}, "notes": ["The mesh of phonons stands for a supercell 12 Å wide. The electrons' smearing of 0.4 eV, with which the phonons were calculated, can hide a weak charge-density wave. For the sums over the Fermi surface, the phonons and their coupling were interpolated onto a much denser mesh.", "The wire is a square one along an edge of the cubic cell, whose walls scatter every electron diffusely. Wires in other directions may differ: in our two tests on cubic metals, they gave up to 7% more in NiAl, and about twice as much in ReO₃.", "Spin–orbit coupling is left out, which may matter with Au.", "In our tests on 20 superconductors, λ in r²SCAN was typically 1.5 times the value inferred from experiment."], "caution": "Some of these results are doubtful; see the notes after them.", "values": {"resistivity_300K_microohm_cm": 59, "resistivity_rise_300K_percent_per_K": 0.34, "resistivity_77K_microohm_cm": 13, "resistivity_of_8nm_wire_along_best_of_three_axes_300K_microohm_cm": 120, "current_weighted_mean_free_path_300K_nm": 10, "drude_lifetime_300K_fs": 22, "electronic_thermal_conductivity_by_wiedemann_franz_300K_W_per_m_K": 12, "plasma_energy_eV": 1.9, "root_mean_square_fermi_speed_1e6_m_per_s": 0.42, "states_of_both_spins_at_fermi_level_per_eV_per_atom": 0.22, "electron_phonon_coupling_lambda": 0.19, "transport_electron_phonon_coupling": 0.19, "phonon_energy_below_which_half_of_the_transport_coupling_lies_meV": 9.0, "phonon_energy_below_which_half_of_the_resistivity_at_77K_lies_meV": 8.3}, "structure": {"cell": {"a": 6.969}, "sites": [["Ba", "4a", 0.1133, 0.1133, 0.1133], ["Au", "4a", 0.8359, 0.8359, 0.8359], ["Ga", "4a", 0.4119, 0.4119, 0.4119]], "relaxed_in": "r²SCAN", "starting_structure": "a calculated one from the Materials Cloud three-dimensional crystals database, as copied in the data set Massive Atomic Diversity"}, "ground_state": {"method": "r²SCAN", "program": "dft", "energy_above_hull_meV_per_atom": 0, "magnetic_order": "none"}, "notes_on_the_results": {"notes": ["In μΩ cm, the resistivity is 1207 times the transport coupling, λ_tr, over the square of the plasma energy in eV, times 0.98 for how fully 300 K excites the phonons, and times 1.00 for the rest: the current favours the states that scatter least, and the bands change within kT of the Fermi level. The rise with temperature and the value at 77 K are by Ziman's formula, which at 77 K lay 10 to 80% above the full Boltzmann equation in our tests.", "The mean free path isn't scaled to the converged plasma energy, and its convergence with the mesh for the Fermi surface wasn't checked. With an eighth of the points on the mesh for the Fermi surface, the resistivity comes out 1% lower, and the wire's differs by 1%. The full mesh's density of states is within 3% of the converged one. The phonons' own mesh wasn't refined. At q = (0.5, 0, 0) and q = (0.5, 0.5, 0.5) in the reciprocal axes of the cell that is given, where a distortion would double the primitive cell, the phonons are merely interpolated, so an instability there could be missed."]}, "run_times": {"this_property": ["r²SCAN single point, 2 runs (12 atoms): 9 s (32 k-points) and 29 s (250 k-points) on 4 vCPUs (AMD EPYC).", "r²SCAN relaxation (12 atoms, 108 k-points, 2 steps): 7 s on 16 vCPUs (AMD EPYC).", "r²SCAN DFPT electron–phonon coupling with its ground state, Boltzmann resistivity and Eliashberg equations (12 atoms, 108 k-points, 4-point q-mesh, 2,048-point fine k- and q-mesh): 48 min on 60 vCPUs (Intel Xeon).", "Together these used 48 vCPU-hours."]}}